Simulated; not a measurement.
{"formula": "Ca6ZrO8", "space_group": "Fm-3m", "property": "elastic stiffness", "method": {"name": "r²SCAN, from the stresses under strains of about 1% with the atoms relaxed, at 0 K", "program": "dft", "known_error": "In our tests of r²SCAN on semiconductors and insulators without moments, the bulk modulus was typically 6% from the measured one (167 crystals), and the shear modulus 4%, mostly too high (57)."}, "notes": ["The constants are the independent ones, in Voigt's notation.", "The first three moduli are a polycrystal's, as Hill's means of Reuss's and Voigt's bounds, and they give the sound speeds and the Debye temperature. The hydrostatic bulk modulus is a single crystal's, in the limit of zero pressure. The minimum conductivity is Cahill's estimate of what vibrations alone would carry in the same solid fully disordered, at high temperature, and isn't the crystal's.", "An elastically stable crystal can still have unstable vibrations.", "The remaining notes are on the crystal's structure and ground state.", "The gap in r²SCAN is typically 20 to 30% too narrow, by our tests."], "values": {"bulk_modulus_GPa": 108, "shear_modulus_GPa": 73.3, "young_modulus_GPa": 179, "poisson_ratio": 0.22, "elastically_stable": true, "elastic_constants_GPa": {"C11": 204, "C12": 60.5, "C44": 74.6}, "density_g_per_cm3": 3.51, "hydrostatic_bulk_modulus_GPa": 108, "bulk_modulus_bounds_GPa": [108, 108], "shear_modulus_bounds_GPa": [73.3, 73.4], "universal_anisotropy_index": 0.0, "bulk_over_shear_modulus": 1.48, "young_moduli_along_x_y_z_GPa": [176, 176, 176], "linear_compressibilities_along_x_y_z_per_TPa": [3.08, 3.08, 3.08], "longitudinal_sound_speed_km_per_s": 7.66, "transverse_sound_speed_km_per_s": 4.57, "mean_sound_speed_km_per_s": 5.06, "debye_temperature_K": 618, "minimum_lattice_thermal_conductivity_W_per_m_K": 1.6}, "structure": {"cell": {"a": 9.542}, "sites": [["Ca", "24d", 0, 0.25, 0.25], ["Zr", "4a", 0, 0, 0], ["O", "8c", 0.25, 0.25, 0.25], ["O", "24e", 0.2214, 0, 0]], "relaxed_in": "r²SCAN", "starting_structure": "a calculated one, made by putting other elements into a structure from the Materials Project or the Crystallography Open Database and relaxing it with the learned potential PET-OMat"}, "ground_state": {"method": "r²SCAN", "program": "dft", "energy_above_hull_meV_per_atom": 16, "magnetic_order": "none"}, "run_times": {"this_property": ["r²SCAN relaxation in a fixed cell for the elastic constants, 2 runs (15 atoms, 5×5×5 k-mesh, 3 steps): 8 to 15 s each on 16 vCPUs (AMD EPYC).", "r²SCAN relaxation in a fixed cell for the elastic constants (15 atoms, 5×5×5 k-mesh, 2 steps): 12 s on 4 vCPUs (AMD EPYC).", "Together these used 6.9 vCPU-minutes."]}}